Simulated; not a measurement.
{"formula": "NaAlH4", "space_group": "I4_1/a", "property": "surface energy and band edges", "of": {"face": "(1 0 1)", "termination": "H, with H at 1.17 Å, Al at 1.44 Å and H at 2.14 Å beneath it as cut"}, "method": {"name": "r²SCAN on a slab, with HSE06 for the band edges that are marked so", "program": "dft", "known_error": "In our tests on ten faces, ionisation energies were on average 0.4 eV off in HSE06 and 0.8 in r²SCAN, and up to 1.1 and 1.7 too low (MgO), and seven faces' affinities 0.3 and 0.4 eV off on average, and up to 0.9 and 1.2; the surface energy is untested."}, "notes": ["The band edges are the crystal's own, and leave out the face's states in the gap.", "The cut isn't flat, but goes round some atoms.", "The cut breaks 20.0 Na–H (2.38 to 2.39 Å) bonds per nm², for the two new faces together.", "The slab is bare and stoichiometric. A learned potential (PET-OMat) chose its cut and starting positions, from which r²SCAN relaxed it, with its middle held. A reconstruction may have been missed.", "The remaining notes are on the crystal's structure and ground state.", "The gap in r²SCAN is typically 20 to 30% too narrow, by our tests."], "caution": "The crystal's structure or ground state is in some doubt; see the notes after the results.", "values": {"surface_energy_J_per_m2": 0.32, "ionisation_energy_eV": 7.78, "electron_affinity_eV": 2.57, "ionisation_energy_hse06_eV": 8.22, "electron_affinity_hse06_eV": 2.41, "gap_at_face_eV": 5.02, "filled_surface_states_above_valence_top_eV": 0.19, "tensile_surface_stress_averaged_over_directions_N_per_m": 0.4, "outer_atoms_move_out_from_slab_middle_A": {"H": -0.05}}, "structure": {"origin_choice": 2, "cell": {"a": 4.957, "c": 11.052}, "sites": [["Na", "4a", 0, 0.25, 0.125], ["Al", "4b", 0, 0.25, 0.625], ["H", "16f", 0.1403, 0.013, 0.7055]], "relaxed_in": "r²SCAN", "starting_structure": "a measured one from the Crystallography Open Database", "slab": {"atoms": 60, "thickness_A": 22.6, "surface_cell": {"a": 4.96, "b": 6.54, "gamma": 112.3}}}, "ground_state": {"method": "r²SCAN", "program": "dft", "energy_above_hull_meV_per_atom": 0, "magnetic_order": "none"}, "notes_on_the_results": {"notes": ["Another cut of this face gives 0.24 J/m².", "The remaining notes are on the crystal's structure and ground state.", "Its volume ends 5% smaller than in the measured structure from which it began, which is beyond the usual error.", "Only estimates put some other structures of this formula higher, so one may still be lower. They rest partly on a stored DFT result in the DFT code's r²SCAN, and partly on structures that a learned potential relaxed, and DFT didn't."]}, "run_times": {"this_property": ["The learned potential PET-OMat, first guess at the structure, which DFT may not use (12 atoms): 9 s on 4 vCPUs (Intel Xeon).", "The learned potential PET-OMat, screening and relaxations of candidate slabs, 3 runs (at most 128 atoms): from 2.2 min (1 face) to 10 min (13 faces) on 16 vCPUs (AMD EPYC), summing to 15 min.", "r²SCAN relaxation in a fixed cell, 2 runs (cell with vacuum, 4 steps): 12 s (24 atoms, 16 k-points) and 12 s (36 atoms, 12 k-points) on 4 vCPUs (AMD EPYC).", "r²SCAN relaxation in a fixed cell (48 atoms, 9 k-points, cell with vacuum, 4 steps): 10 s on 16 vCPUs (Intel Xeon).", "r²SCAN single point, 4 runs: from 4 s (12 atoms, 5×5×5 k-mesh) to 9 s (12 atoms, 120 k-points) on 4 vCPUs, summing to 28 s.", "r²SCAN single point, 2 runs (cell with vacuum): 6 s (48 atoms, 12 k-points) and 8 s (36 atoms, 20 k-points) on 16 vCPUs (AMD EPYC).", "r²SCAN relaxation in a fixed cell, 5 runs (cell with vacuum): from 8 s (36 atoms, 16 k-points, 2 steps) to 26 s (72 atoms, 9 k-points, 5 steps) on 16 vCPUs (AMD EPYC), summing to 71 s.", "r²SCAN single point, 5 runs (cell with vacuum): from 8 s (36 atoms, 25 k-points) to 15 s (60 atoms, 20 k-points) on 16 vCPUs (AMD EPYC), summing to 59 s.", "r²SCAN single point, 4 runs (cell with vacuum): from 9 s (24 atoms, 9 k-points) to 17 s (48 atoms, 4 k-points) on 4 vCPUs (AMD EPYC), summing to 52 s.", "r²SCAN single point with band energies, 4 runs (cell with vacuum): from 12 s (36 atoms, 25 k-points, bands at 38 k-points) to 30 s (72 atoms, 12 k-points, bands at 20 k-points) on 16 vCPUs (AMD EPYC), summing to 87 s.", "r²SCAN single point with band energies, 2 runs (12 atoms, bands at 1 k-point): 5 s (4×4×4 k-mesh) and 6 s (75 k-points) on 4 vCPUs (AMD EPYC).", "HSE06 single point with band energies (12 atoms, 4×4×4 k-mesh, bands at 5 k-points): 17 s on 16 vCPUs (AMD EPYC).", "HSE06 single point, 4 runs (cell with vacuum): from 12 s (24 atoms, 9 k-points) to 22 s (48 atoms, 4 k-points) on 16 vCPUs (AMD EPYC), summing to 73 s.", "Together these used 5.6 vCPU-hours.", "These runs were for 4 cuts of its faces together."]}}